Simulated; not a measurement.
{"formula": "Na3Ag2HP4O14", "space_group": "P-1", "property": "effective masses", "method": {"name": "r²SCAN without spin–orbit coupling or phonons, as the bare bands' conductivity masses, averaged over each edge's carriers at 300 K", "program": "The DFT code and BoltzTraP2 26.3.1"}, "notes": ["A carrier's mass is the harmonic mean over directions.", "The distance to the next band is the least at one k-point, among the states within 0.1 eV of the edge.", "The moments are held in their order, which a real crystal may have lost at 300 K. Another order, even of nearly the same energy, can halve or double a heavy mass.", "Values are capped at 50 mₑ. A heavier mass is only rough, and the interpolation's noise can make it far too light.", "The remaining notes are on the crystal's structure and ground state.", "r²SCAN can choose the wrong magnetic order, or give one to a crystal that really has none."], "caution": "Some of these results are doubtful; see the notes after them.", "values": {"electron_mass_mₑ": 13, "electron_masses_by_direction_mₑ": {"along [110]": 4.5, "at 21° from [1−11]": "over 50", "at 9° from [1−1−1]": "over 50"}, "electron_density_of_states_mass_mₑ": 14, "effective_density_of_conduction_states_at_300_K_per_cm3": 1.3e+21, "distance_to_the_next_conduction_band_of_its_spin_eV": 0.0, "hole_mass_mₑ": 25, "hole_masses_by_direction_mₑ": {"along [110]": 8.7, "at 21° from [1−1−1]": "over 50", "at 10° from [1−11]": "over 50"}, "hole_density_of_states_mass_mₑ": 17, "effective_density_of_valence_states_at_300_K_per_cm3": 1.7e+21, "distance_to_the_next_valence_band_of_its_spin_eV": 0.0}, "structure": {"cell": {"a": 5.269, "b": 5.324, "c": 12.977, "alpha": 94.72, "beta": 97.23, "gamma": 119.26}, "sites": [["Na", "1a", 0, 0, 0], ["Na", "2i", 0.3413, 0.1805, 0.5315], ["Ag", "2i", 0.2613, 0.052, 0.2676], ["H", "1c", 0, 0.5, 0], ["P", "2i", 0.0567, 0.5639, 0.6427], ["P", "2i", 0.2567, 0.5718, 0.8635], ["O", "2i", 0.021, 0.2284, 0.4044], ["O", "2i", 0.0976, 0.6537, 0.7686], ["O", "2i", 0.1201, 0.2411, 0.846], ["O", "2i", 0.1922, 0.7572, 0.3858], ["O", "2i", 0.1885, 0.6828, 0.9623], ["O", "2i", 0.3553, 0.6016, 0.6235], ["O", "2i", 0.4135, 0.2721, 0.1375]], "relaxed_in": "r²SCAN", "starting_structure": "a calculated one from the Open Quantum Materials Database"}, "ground_state": {"method": "r²SCAN", "program": "dft", "energy_above_hull_meV_per_atom": 12, "magnetic_order": "antiferromagnetic"}, "notes_on_the_results": {"notes": ["Electrons: 4.54 mₑ along [110], 160 at 21° from [1−11] and 220 at 9° from [1−1−1], with a harmonic mean of 13.0. Their density-of-states mass, with all bands and valleys, is 14.0 mₑ. At the edge's own wavevector, the next band of its spin lies 0.03 eV higher. Among the states within 0.1 eV of the edge, that vertical distance falls to zero.", "Holes: 8.69 mₑ along [110], 240 at 21° from [1−1−1] and 380 at 10° from [1−11], with a harmonic mean of 24.6. Their density-of-states mass, with all bands and valleys, is 16.6 mₑ. At the edge's own wavevector, the next band of its spin lies 0.02 eV lower. Among the states within 0.1 eV of the edge, that vertical distance falls to zero.", "The gap of these bands, 0.98 eV, is well under HSE06's, 2.40, so their edges may be other states than the real ones, or have other shapes.", "The magnetic cell is twice as large as the crystal's primitive cell. That folds the bands, so the next band can be the same one, brought from another wavevector.", "The remaining notes are on the crystal's structure and ground state.", "Without a U, the gap in r²SCAN of a compound with moments on an open d shell can be several times too narrow."], "on_the_method": {"known_error": "We have no test on magnets or on bands as narrow as its electrons' and holes', whose masses depend strongly on the functional, and whose real carriers often hop as small polarons."}}, "run_times": {"this_property": ["r²SCAN single point with band energies, 7 runs (48 atoms, 84 k-points, spin-polarised): from 1.7 min (bands at 153 k-points) to 5.1 min (bands at 160 k-points) on 16 vCPUs, summing to 25 min.", "BoltzTraP2, band interpolation and Boltzmann transport (48 atoms, 10 bands, 316 irreducible k-points): 4 s on 4 vCPUs (AMD EPYC).", "Together these used 6.7 vCPU-hours."]}}